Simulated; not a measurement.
{"formula": "Pt2Ag4Au3", "space_group": "P-1", "property": "optical response and colour of a metal", "method": {"name": "r²SCAN", "program": "dft", "known_error": "In our tests on 21 metals, its reflectance near 633 nm missed the measured one by 4 percentage points in the median, but by 19 to 28 in copper, TiN and AuAl₂, and in an earlier test by 38 in VN."}, "notes": ["The spectrum is that of independent particles, without local fields or spin–orbit coupling. The free electrons' damping isn't calculated, but taken as 0.1 eV. The transitions between bands are smeared by 0.1 eV, and their lifetimes, which would smooth peaks and dips, are left out.", "A reflectance is a flat surface's at normal incidence, and the colour is that of its mirror reflection in daylight. They and ε are means over polarisations. The film is free-standing and has that mean ε, and the sunlight is AM1.5G. The sphere is far smaller than the wavelength, and a value for a range is a mean over photon energy.", "r²SCAN puts the filled d bands of Ag and Au too high, so any transitions from them begin too low, in a true metal by some tenths of an eV.", "The lowest plasmon is taken as the first energy at which ε₁ rises through zero with an ε₂ under 2, or under 5 if that zero is sharp."], "structure": {"cell": {"a": 4.971, "b": 4.978, "c": 7.034, "alpha": 90.11, "beta": 88.93, "gamma": 60.28}, "sites": [["Pt", "2i", 0.3366, 0.6654, 0.6654], ["Ag", "2i", 0.0003, 0.3348, 0.6663], ["Ag", "2i", 0.3347, 0.3355, 0.0002], ["Au", "1a", 0, 0, 0], ["Au", "2i", 0.3316, 0.9976, 0.3335]], "relaxed_in": "r²SCAN", "starting_structure": "a calculated one from the Alexandria database"}, "values": {"unscreened_plasma_energy_of_free_electrons_eV": 6.5, "least_unscreened_plasma_energy_over_polarisations_eV": 6.24, "polarisation_of_plasmon_and_onset": "none, as they are those of the mean ε", "lowest_plasmon_eV": null, "interband_onset_eV": null, "reflectance_percent": {"450 nm": 52, "550 nm": 59, "633 nm": 63, "650 nm": 64}, "permittivity_at_633_nm": {"ε1": -8.6, "ε2": 15}, "interband_ε2": {"0.5 eV": 57, "0.75 eV": 30, "1 eV": 19, "1.25 eV": 18, "1.5 eV": 17, "2 eV": 14, "3 eV": 9.5, "5 eV": 4.8}, "plasmonic_quality_−ε1/ε2_at_633_nm": 0.57, "colour_CIELAB": {"L*": 81, "a*": 1, "b*": 7, "C*": 7}, "sunlight_absorbed_by_an_opaque_piece_percent": 32, "daylight_through_a_10_nm_film_percent": 31, "width_of_hyperbolic_range_eV": 0.0, "absorption_of_a_small_sphere_in_water_um2_per_um3": {"400 to 700 nm": 22, "700 to 1350 nm": 5.1}, "mean_interband_ε2_from_800_to_2500_nm": 25}, "ground_state": {"method": "r²SCAN", "program": "dft", "energy_above_hull_meV_per_atom": 34, "magnetic_order": "none"}, "notes_on_the_results": {"notes": ["The free electrons' plasma energy is 6.50 eV (6.7 at 54° from c, 6.5 at 20° from a and 6.2 at 37° from c). The mean ε₁ first rises through zero at 5.89 eV, but with an ε₂ of 4.0 that is too damped to count as a plasmon. With such a loss a zero counts only if its width is under a fifth of its energy, and this one's width is more than that energy. The mean ε has no plasmon up to 24 eV.", "The mean ε₂ of the transitions between bands is already over 1 at 0.3 eV, the lowest energy that is looked at, so no onset is given.", "At 633 nm, depending on the polarisation, the reflectance runs from 62 to 65%, a contrast of 3 points.", "The absorption of a small sphere of it in water has no strong, clear peak between 0.5 and 5 eV, but rises to 87 μm² per μm³ by 5 eV. The sphere's plasmon needs ε₁ near −3.5 and a small ε₂.", "From 5.75 eV to 6.42 eV, ε₁ is negative for one polarisation and positive for another. But to count as hyperbolic it has to be larger in size than ε₂ in both, and no such range is 0.05 eV wide. Within that stretch it comes nearest at 5.94 eV, where ε is −0.25 + 3.9i at 24° from c and 0.26 + 4.0i at 18° from a."]}, "run_times": {"this_property": ["r²SCAN single point with independent-particle optics (9 atoms, 432 k-points, 216-point k-mesh for the optics, 143 bands, k·p interpolation between the k-points): 35 s on 16 vCPUs (AMD EPYC)."]}}